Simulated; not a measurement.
{"formula": "MgAu2Zn4", "space_group": "R-3m", "property": "optical response and colour of a metal", "method": {"name": "r²SCAN", "program": "dft", "known_error": "In our tests on 21 metals, its reflectance near 633 nm missed the measured one by 4 percentage points in the median, but by 19 to 28 in copper, TiN and AuAl₂, and in an earlier test by 38 in VN."}, "notes": ["The spectrum is that of independent particles, without local fields or spin–orbit coupling. The free electrons' damping isn't calculated, but taken as 0.1 eV. The transitions between bands are smeared by 0.1 eV, and their lifetimes, which would smooth peaks and dips, are left out.", "A reflectance is a flat surface's at normal incidence, and the colour is that of its mirror reflection in daylight. They and ε are means over polarisations. The film is free-standing and has that mean ε, and the sunlight is AM1.5G. The sphere is far smaller than the wavelength, and a value for a range is a mean over photon energy. The dip is the lowest clear local minimum from 390 to 750 nm, and its place is only rough.", "r²SCAN puts the filled d bands of Au too high, so any transitions from them begin too low, in a true metal by some tenths of an eV.", "The lowest plasmon is taken as the first energy at which ε₁ rises through zero with an ε₂ under 2, or under 5 if that zero is sharp. The strongest peak of energy loss can lie far higher. Over 8 eV ε₁ often grazes zero, so the plasmon can be many eV wide, and another zero could have counted. Its energy hasn't been tested against measurement."], "values": {"unscreened_plasma_energy_of_free_electrons_eV": 7.78, "least_unscreened_plasma_energy_over_polarisations_eV": 5.98, "polarisation_of_plasmon_and_onset": "across c", "lowest_plasmon_eV": 10.23, "interband_onset_eV": null, "reflectance_percent": {"450 nm": 61, "550 nm": 60, "633 nm": 80, "650 nm": 81}, "permittivity_at_633_nm": {"ε1": -14, "ε2": 10}, "dip_in_reflectance": {"wavelength_nm": 510, "reflectance_percent": 55}, "interband_ε2": {"0.5 eV": 103, "0.75 eV": 46, "1 eV": 32, "1.25 eV": 16, "1.5 eV": 11, "2 eV": 9.2, "3 eV": 12, "5 eV": 3.4}, "plasmonic_quality_−ε1/ε2_at_633_nm": 1.4, "colour_CIELAB": {"L*": 84, "a*": 13, "b*": 4, "C*": 13}, "sunlight_absorbed_by_an_opaque_piece_percent": 21, "daylight_through_a_10_nm_film_percent": 35, "width_of_hyperbolic_range_eV": 0.0, "absorption_of_a_small_sphere_in_water_um2_per_um3": {"400 to 700 nm": 17, "700 to 1350 nm": 1.7}, "mean_interband_ε2_from_800_to_2500_nm": 34}, "structure": {"cell": {"a": 4.414, "c": 20.626}, "sites": [["Mg", "3a", 0, 0, 0], ["Au", "6c", 0, 0, 0.2572], ["Zn", "6c", 0, 0, 0.1324], ["Zn", "6c", 0, 0, 0.3977]], "relaxed_in": "r²SCAN", "starting_structure": "a calculated one from the Alexandria database"}, "ground_state": {"method": "r²SCAN", "program": "dft", "energy_above_hull_meV_per_atom": 29, "magnetic_order": "none"}, "notes_on_the_results": {"notes": ["The free electrons' plasma energy is 7.78 eV (8.5 across c and 6.0 along c). The plasmon is given for light polarised across c, where the crystal conducts best. That polarisation's ε₁ first rises through zero at 8.11 eV, but with an ε₂ of 2.3 that is too damped to count as a plasmon. With such a loss a zero counts only if its width is under a fifth of its energy, and this one's width is more than that energy. The lowest zero that is sharp, or has little loss, is the plasmon at 10.23 eV. By axis, the lowest plasmons are: none under 8 eV across c and 7.92 eV along c.", "Up to 8 eV, the mean ε₂ of the transitions between bands has a local peak of 15 at 2.7 eV. For light polarised across c, the ε₂ of the transitions between bands is already over 1 at 0.3 eV, the lowest energy that is looked at, so no onset is given. A clear window, in which it stays under 1 just above the plasmon, is looked for only where the plasmon lies under 5 eV.", "At 633 nm, by axis, ε is −14 + 4.9i across c and −14 + 20i along c. Depending on the polarisation, it reflects 85% across c and 70% along c, a contrast of 15 points.", "Between 0.5 and 5 eV, a small sphere of it in water absorbs with its most prominent peak at 2.24 eV, where its cross-section for each volume is 24 μm² per μm³ and ε is −5.1 + 7.6i for the polarisation that absorbs most. By 5 eV that cross-section has risen further, to 153. The sphere's plasmon needs ε₁ near −3.5 and a small ε₂.", "From 7.93 eV to 8 eV, the highest that is looked at, ε₁ is negative for one polarisation and positive for another. But to count as hyperbolic it has to be larger in size than ε₂ in both, and no such range is 0.05 eV wide. Within that stretch it comes nearest at 7.96 eV, where ε is −0.03 + 2.2i across c and 0.03 + 1.9i along c."]}, "run_times": {"this_property": ["r²SCAN single point with independent-particle optics (7 atoms, 500 k-points, 86 bands, k·p interpolation between the k-points): 63 s on 4 vCPUs (AMD EPYC)."]}}